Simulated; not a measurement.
{"formula": "LaTiNbO6", "space_group": "C2", "property": "band gap", "method": {"name": "HSE06, without phonons or spin–orbit coupling, but for the values that name the coupling", "program": "dft"}, "notes": ["HSE06's band edges were sought on its k-mesh, at points where the ground state's bands lie at or near their edges, and where its own levels pointed to a narrower gap. So a place that symmetry doesn't fix is usually taken from those bands, and is only rough.", "Coordinates of k are in the reciprocal axes of the conventional cell."], "values": {"band_gap_eV": 4.92, "gap_type": "indirect", "valence_top_at": "near k = (0, 0.61, 0)", "conduction_bottom_at": "zone-boundary point k = (0.5, 0.5, −0.5)", "least_direct_gap_eV": 5.07, "least_direct_gap_at": "zone-boundary point k = (0.5, 0.5, −0.5)", "band_gap_with_spin_orbit_eV": 4.92}, "structure": {"cell": {"a": 11.191, "b": 8.858, "c": 5.273, "beta": 115.06}, "sites": [["La", "2a", 0, 0, 0], ["La", "2b", 0, 0.3796, 0.5], ["Ti", "4c", 0.236, 0.6059, 0.2023], ["Nb", "4c", 0.2304, 0.77, 0.6955], ["O", "4c", 0.1411, 0.6063, 0.7931], ["O", "4c", 0.1406, 0.1498, 0.4041], ["O", "4c", 0.141, 0.2279, 0.9029], ["O", "4c", 0.1406, 0.7678, 0.2865], ["O", "4c", 0.1404, 0.9343, 0.7724], ["O", "4c", 0.1462, 0.4467, 0.2785]], "relaxed_in": "r²SCAN", "starting_structure": "a calculated one from the Materials Project"}, "ground_state": {"method": "r²SCAN", "program": "dft", "energy_above_hull_meV_per_atom": 14, "band_gap_eV": 3.74, "magnetic_order": "none"}, "notes_on_the_results": {"notes": ["Spin–orbit coupling doesn't change the gap in r²SCAN on this structure, and so is taken not to change HSE06's.", "The remaining notes are on the crystal's structure and ground state.", "The crystal lies 14 meV per atom above another structure of this formula, one from the Materials Project in space group Pna2_1."], "on_the_method": {"known_error": "In our tests on 35 oxides of early transition metals to which it gave over 4 eV, HSE06's gap was always wider than the measured one, mostly an edge of absorption, by 1.0 eV on average."}}, "run_times": {"this_property": ["HSE06 single point with band energies (18 atoms, 30 k-points, bands at 8 k-points): 37 s on 16 vCPUs (AMD EPYC).", "r²SCAN+SOC single point with band energies (18 atoms, 45 k-points, with a search for the band edges over many further k-points): 64 s on 16 vCPUs (AMD EPYC).", "Together these used 27 vCPU-minutes.", "Of these, the runs added for a study of the band edges with spin–orbit coupling (methods run: r²SCAN+SOC) used 17 vCPU-minutes.", "A calculation may also rest on runs that weren't added for it."]}}